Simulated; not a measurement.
{"formula": "NiGaO3", "space_group": "P-1", "property": "electric field gradients and quadrupole couplings", "method": {"name": "r²SCAN+U (U = 2.4 eV on Ni)", "program": "our DFT code", "known_error": "In our tests on 74 crystals, none a known magnet or with a U, 83 quadrupole couplings lay typically 10% from the measured ones, but small ones can be far off, and in four salts with nearly degenerate d orbitals Fe's Mössbauer splittings were mostly 1.6 to 3 times too large."}, "notes": ["The gradients are for atoms at rest. Vzz is the tensor's principal value of largest size. A coupling is the size of eQVzz/h, for the isotope's tabulated quadrupole moment Q (Stone, IAEA, INDC(NDS)-0833, 2021). A site's number counts its element's sites in the structure's order.", "The gradient at Ni is less sure than the known error says. In our repeats of gradients over 0.3 × 10²¹ V/m² that passed our other checks, our DFT code's and VASP's sizes differed by over a quarter at 17 of 48 sites of Ni and 12 of 44 of Ir, against 4% of all others.", "The gradients are those of the magnetic state, whose order, uneven filling of the orbitals or slight distortion can give a site a gradient or an asymmetry that the structure's symmetry forbids. Where it makes a site's atoms differ, the largest is given. An NQR line leaves out the hyperfine field of that order, which would split it.", "The remaining notes are on the crystal's structure and ground state.", "In our tests on oxides, the gap in r²SCAN with a U missed measured ones by 0.5 eV on average, and was about as often too wide as too narrow.", "r²SCAN+U can choose the wrong magnetic order, or give one to a crystal that really has none."], "caution": "Some of these results are doubtful; see the notes after them.", "structure": {"cell": {"a": 4.871, "b": 4.927, "c": 5.187, "alpha": 62.45, "beta": 89.3, "gamma": 62.32}, "sites": [["Ni", "2i", 0.1546, 0.1928, 0.4626], ["Ga", "2i", 0.3578, 0.7831, 0.0734], ["O", "2i", 0.049, 0.0075, 0.2537], ["O", "2i", 0.2529, 0.2919, 0.7481], ["O", "2i", 0.4294, 0.3167, 0.2421]], "relaxed_in": "r²SCAN+U (U = 2.4 eV on Ni)", "starting_structure": "a calculated one from the Alexandria database"}, "values": {"sites": {"Ni": {"Vzz_1e21_V_per_m2": -5.11, "asymmetry": 0.15, "isotope": "61Ni", "quadrupole_coupling_size_MHz": 20.0, "highest_NQR_line_MHz": 10.0}, "Ga": {"Vzz_1e21_V_per_m2": 3.37, "asymmetry": 0.9, "Vzz_axis": "at 75° to its shortest bond (to O)", "isotope": "69Ga", "quadrupole_coupling_size_MHz": 13.9, "highest_NQR_line_MHz": 7.84}, "O1": {"Vzz_1e21_V_per_m2": -6.81, "asymmetry": 0.25, "isotope": "17O", "quadrupole_coupling_size_MHz": 4.21, "highest_NQR_line_MHz": 1.25}, "O2": {"Vzz_1e21_V_per_m2": 6.93, "asymmetry": 0.58, "isotope": "17O", "quadrupole_coupling_size_MHz": 4.29, "highest_NQR_line_MHz": 1.22}, "O3": {"Vzz_1e21_V_per_m2": -7.54, "asymmetry": 0.87, "isotope": "17O", "quadrupole_coupling_size_MHz": 4.67, "highest_NQR_line_MHz": 1.26}}}, "ground_state": {"method": "r²SCAN+U", "program": "our DFT code", "energy_above_hull_meV_per_atom": 113, "magnetic_order": "antiferromagnetic"}, "notes_on_the_results": {"notes": ["By Löwdin's projections, Ga's p orbital along the axis of Vzz holds 0.44 electrons, and the two across it 0.43 each on average. These counts move charge from anions to cations, so they compare only between sites with like neighbours, and to about 0.03 electron. In our tests an imbalance of under 0.2 electron followed the gradient poorly.", "Where the asymmetry is near 1, Vzz's sign and axis say little.", "The remaining notes are on the crystal's structure and ground state.", "The electrons with a U may settle in several states, and this is the lowest that a search found in this cell."]}, "run_times": {"this_property": ["Our DFT code, r²SCAN+U single point with electric field gradients (20 atoms, 224 k-points, spin-polarised): 30 s on 16 vCPUs (AMD EPYC).", "Our DFT code, r²SCAN+U single point (20 atoms, 224 k-points, spin-polarised): 44 s on 16 vCPUs (AMD EPYC).", "Together these used 20 vCPU-minutes."]}}